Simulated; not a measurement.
{"formula": "TcI3Br", "space_group": "P2_1/m", "property": "orbital make-up of the electronic states", "method": {"name": "r²SCAN+rVV10, with Löwdin's projections of the states", "program": "our DFT code", "known_error": "In our tests on 61 crystals, our DFT code and VASP agreed within 0.05 eV on a centre and 1 point on a share nine times in ten, but another choice of orbitals often changes a share by 10 to 60% of itself, and typically moves a centre by 0.1 eV, or by 0.3 for an early metal's d and 0.7 for a metal's p."}, "notes": ["Our DFT code projects the states on free atoms' orbitals, made orthogonal by Löwdin's method, and our own script averages over energy, so counts and shares are approximate.", "A shell's centre is the mean energy of the middle 80% of its filled states, over all its element's atoms, and its marks are the means around their 10% and 90% points. Its count includes its share of the bonds, so a formally empty shell has one too.", "Energies are from the valence-band top, and states are counted down to −12 eV, or −17 for I 5p and Br 4p. A shell may have gaps between its marks, so its centre is a mean and needn't be a level. Weight in a distant band can pull a mark far out, and the centre too.", "The shares of the highest filled and the lowest empty state are means over any states that are degenerate with them. Those within 0.3 eV can differ, since a flatter band nearby can outweigh that state.", "The rest of the states lies in shells that aren't named, such as most elements' outer s, or in no orbital, as between the atoms. Most metals' empty p shells aren't projected on, so their neighbours' counts and shares take in part of that weight.", "These states are calculated without spin–orbit coupling, which would split Br 4p and I 5p.", "The remaining notes are on the crystal's structure and ground state.", "A non-collinear magnetic order, of which none was calculated, may be lower.", "Without a U, the gap in r²SCAN+rVV10 of a compound with moments on an open d shell can be several times too narrow.", "With spin–orbit coupling a gap in r²SCAN+rVV10 is usually too narrow, so it needn't be nearer the real one than the gap without.", "r²SCAN+rVV10 can choose the wrong magnetic order, or give one to a crystal that really has none."], "caution": "The crystal's structure or ground state is in some doubt; see the notes after the results.", "structure": {"cell": {"a": 6.465, "b": 7.794, "c": 6.674, "beta": 96.24}, "sites": [["Tc", "2e", 0.0017, 0.25, 0.0014], ["I", "2e", 0.2977, 0.25, 0.3135], ["I", "4f", 0.2121, -0.0001, 0.8137], ["Br", "2e", 0.727, 0.25, 0.711]], "relaxed_in": "r²SCAN+rVV10", "starting_structure": "a calculated one from the Alexandria database"}, "values": {"filled_shells": {"Tc 4d": {"electrons_per_atom": 5.6, "centre_eV": -3.08, "lower_mark_eV": -4.5, "upper_mark_eV": -0.9}, "I 5p": {"electrons_per_atom": 5.1, "centre_eV": -2.37, "lower_mark_eV": -4.4, "upper_mark_eV": -0.5}, "Br 4p": {"electrons_per_atom": 5.4, "centre_eV": -2.18, "lower_mark_eV": -4.2, "upper_mark_eV": -0.6}}, "shares_within_0.3_eV_of_the_valence_band_top_percent": {"I 5p": 69, "Br 4p": 20, "Tc 4d": 10, "the rest": 1}, "shares_within_0.3_eV_of_the_conduction_band_bottom_percent": {"Tc 4d": 79, "I 5p": 15, "Br 4p": 2, "the rest": 4}, "shares_of_the_highest_filled_state_percent": {"I 5p": 82, "Br 4p": 17, "Tc 4d": 1}, "shares_of_the_lowest_empty_state_percent": {"Tc 4d": 75, "I 5p": 19, "Br 4p": 2, "the rest": 4}}, "ground_state": {"method": "r²SCAN+rVV10", "program": "our DFT code", "energy_above_hull_meV_per_atom": 38, "magnetic_order": "antiferromagnetic"}, "notes_on_the_results": {"notes": ["The remaining notes are on the crystal's structure and ground state.", "In its magnetic order, a distortion strains the crystal by up to 0.6% and shifts atoms by up to 0.06 Å, which is averaged out in the structure that is given.", "The ground state's band edges weren't searched for again with spin–orbit coupling, so its gap with that may be too wide."]}, "run_times": {"this_property": ["Our DFT code, r²SCAN+rVV10 single point with density of states (20 atoms, 4×4×4 k-mesh, 392-point k-mesh for the density of states, spin-polarised): 10 min on 16 vCPUs (Intel Xeon)."]}}